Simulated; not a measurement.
{"formula": "CuSO4·3H2O", "space_group": "Cc", "property": "a calculation that gave no result", "of": {"calculation": "Bader's analysis"}, "method": {"name": "Bader's analysis, for the crystal as relaxed in r²SCAN+U (U = 3 eV on Cu)", "program": "dft"}, "notes": ["The remaining notes are on the crystal's structure and ground state.", "In our tests on ten oxides and oxychlorides of divalent Cu, the gap in r²SCAN with a U missed measured ones by 0.4 eV on average, and was from 1.0 too narrow to 0.4 too wide.", "r²SCAN+U can choose the wrong magnetic order, or give one to a crystal that really has none."], "caution": "The crystal's structure or ground state is in some doubt; see the notes after the results.", "structure": {"cell": {"a": 5.518, "b": 13.041, "c": 7.368, "beta": 95.93}, "sites": [["Cu", "4a", 0, 0.1343, 0], ["H", "4a", 0.0585, 0.333, 0.5277], ["H", "4a", 0.0837, 0.1029, 0.3503], ["H", "4a", 0.1974, 0.3101, 0.723], ["H", "4a", 0.2371, 0.1969, 0.2868], ["H", "4a", 0.3461, 0.0829, 0.7903], ["H", "4a", 0.381, 0.0288, 0.9837], ["S", "4a", 0.2399, 0.3864, 0.0827], ["O", "4a", 0.0208, 0.4454, 0.1172], ["O", "4a", 0.1713, 0.1297, 0.2504], ["O", "4a", 0.179, 0.3039, 0.9492], ["O", "4a", 0.211, 0.3065, 0.5905], ["O", "4a", 0.3121, 0.0909, 0.9182], ["O", "4a", 0.3373, 0.3343, 0.2566], ["O", "4a", 0.4258, 0.4551, 0.0181]], "relaxed_in": "r²SCAN+U (U = 3 eV on Cu)", "starting_structure": "a measured one from the Crystallography Open Database"}, "ground_state": {"method": "r²SCAN+U", "program": "dft", "energy_above_hull_meV_per_atom": 0, "magnetic_order": "ferromagnetic", "kind_of_order_is_decided_in_this_method": false}, "notes_on_the_results": {"notes": ["The DFT code has no result, since this run didn't finish.", "The remaining notes are on the crystal's structure and ground state.", "The magnetic order is undecided, since the lowest states are too close to rank with confidence.", "The gap depends on the order: in r²SCAN+U and on the same k-points, another state, with opposed spins and no net moment, has a gap that is 0.11 eV wider."]}, "run_times": {"this_calculation": ["r²SCAN+U single point with Bader charges, stopped by an error, 3 runs (30 atoms, 160 k-points, spin-polarised): 5.0 to 6.0 min each on 16 vCPUs (AMD EPYC), summing to 17 min."]}}